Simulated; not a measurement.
{"formula": "CaMnCoAs2", "space_group": "Cm", "property": "magnetic moments under pressure", "method": {"name": "r²SCAN, from cells of slightly less and more volume with the shape and atoms relaxed, at 0 K", "program": "dft", "known_error": "In our tests of r²SCAN on three strongly magnetic metals, the net moment's fall with pressure was within 12% of the measured one in two of them, but three times too small in YFe₂, and in 29 crystals whose d ln m/d ln V was 1 or more, another meta-GGA found no magnetic order in half, and typically differed by a factor of two in the rest."}, "notes": ["The remaining notes are on the crystal's structure and ground state.", "r²SCAN puts the magnetic metals Cr, Fe and Co too low in energy beside many of their compounds, so one that has been made can seem unstable, most of all where that element is among its competing phases.", "r²SCAN can give a metal moments that are too large, or that the real one lacks, and can choose the wrong order."], "structure": {"cell": {"a": 13.043, "b": 3.945, "c": 3.905, "beta": 91.89}, "sites": [["Ca", "2a", 0, 0, 0], ["Mn", "2a", 0.2843, 0, 0.9746], ["Co", "2a", 0.7861, 0, 0.5021], ["As", "2a", 0.4052, 0, 0.4834], ["As", "2a", 0.6736, 0, 0.9953]], "relaxed_in": "r²SCAN", "starting_structure": "a calculated one from the Alexandria database"}, "values": {"log_moment_slope_with_log_volume": 0.55, "hydrostatic_bulk_modulus_GPa": 55.4}, "ground_state": {"method": "r²SCAN", "program": "dft", "energy_above_hull_meV_per_atom": 85, "magnetic_order": "antiferromagnetic"}, "notes_on_the_results": {"notes": ["With 2% less and more volume (steps of 0.02 in ln V), and the shape and atoms relaxed, in the same magnetic order, the pressure changes by +1.15 and −1.07 GPa, which is a bulk modulus of 55.4 GPa. Each 1% of volume changes a by 0.37%, b by 0.23% and c by 0.39%, and the angles too.", "The integral of the spin density's size, which is 1.25 μB per atom, changes by −1.12% when squeezed and by +1.07% when stretched, so d ln m/d ln V is 0.55.", "The remaining notes are on the crystal's structure and ground state.", "The crystal's relaxation began in space group I-4m2 with 5 atoms in the primitive cell, and didn't keep that symmetry."]}, "run_times": {"this_property": ["r²SCAN relaxation in a fixed cell, 9 runs (10 atoms, 525 k-points, spin-polarised): from 94 s (1 step) to 4.1 min (4 steps) on 16 vCPUs, summing to 26 min."]}}